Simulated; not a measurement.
{"formula": "PbB4O7", "space_group": "Pmn2_1", "property": "relaxed structure and ground state", "method": {"name": "optB88-vdW", "program": "VASP 6.6.1", "in_general": "The crystal is relaxed with density functional theory in VASP, a plane-wave PAW code, using optB88-vdW, a nonlocal van der Waals functional, with spin. DFT starts from a learned potential's guess (PET-MAD or PET-OMat) where that lies near the starting structure, and from the starting structure too where the guess goes far. A few collinear magnetic orders are tried wherever a moment survives, and the relaxation keeps the starting symmetry unless such an order lowers it. All this is at 0 K, for perfectly ordered crystals, without zero-point energy, spin–orbit coupling or a Hubbard U. VASP gives the energies, forces and stresses, and our own optimiser moves the atoms and the cell, with the stress corrected for the finite cutoff.", "caveats": ["Spin–orbit coupling, which is left out, may narrow this gap. In our tests on 186 insulators with lead, pooled over methods from PBE and r²SCAN to hybrids and G₀W₀, it took 0.3 eV off the gap in the median, and up to 1.4."]}, "structure": {"cell": {"a": 10.9, "b": 4.481, "c": 4.273}, "sites": [["Pb", "2a", 0, 0.198, 0], ["B", "4b", 0.1219, 0.674, 0.5], ["B", "4b", 0.2486, 0.8228, 0.9732], ["O", "2a", 0, 0.7658, 0.3929], ["O", "4b", 0.1365, 0.7294, 0.833], ["O", "4b", 0.1438, 0.3599, 0.4268], ["O", "4b", 0.2201, 0.8709, 0.3285]], "relaxed_in": "optB88-vdW", "starting_structure": "a measured one from the Crystallography Open Database", "before_relaxation": {"space_group": "Pmn2_1", "cell": {"a": 10.86, "b": 4.463, "c": 4.251}, "sites": [["Pb", "2a", 0, 0.1984, 0], ["B", "4b", 0.1224, 0.675, 0.4932], ["B", "4b", 0.2479, 0.82, 0.9652], ["O", "2a", 0, 0.765, 0.3842], ["O", "4b", 0.1361, 0.73, 0.8252], ["O", "4b", 0.1448, 0.362, 0.4182], ["O", "4b", 0.2195, 0.872, 0.3182]]}}, "values": {"volume_Å3_per_atom": 8.7, "density_g_per_cm3": 5.77, "formation_energy_eV_per_atom": -2.448, "band_gap_eV": 4.28, "least_direct_gap_eV": 4.94, "magnetic_order": "none"}, "measured": ["Measured at 293 K: a = 10.860 Å, b = 4.463 Å and c = 4.251 Å (Corker and Glazer, Acta Crystallographica B, 1996; COD 2101476). The relaxed volume is 1.3% larger. In the measured cell, the relaxed fractional coordinates put every atom within 0.04 Å of its measured place."], "notes_on_the_results": {"notes": ["Relaxed PbB₄O₇: space group Pmn2_1, 24 atoms in the primitive cell, 8.70 Å³ per atom, 5.77 g/cm³", "Neighbours: Pb has 10 O at 2.51 to 3.05 Å [4 more O at 3.14 to 3.15 Å]. B1 and B2 have 4 O at 1.42 to 1.57 Å. O1 has 2 B at 1.46 Å (130° apart) and 1 Pb at 2.56 Å. O2 has 2 B at 1.42 and 1.45 Å (124° apart) and 2 Pb at 2.67 and 2.90 Å. O3 has 2 B at 1.44 and 1.46 Å (131° apart) and 2 Pb at 2.51 and 3.00 Å. O4 has 3 B (1 at 1.54, 1 at 1.56 and 1 at 1.57 Å). The shortest Pb–B distance is 3.19 Å.", "Formation energy: −2.448 eV per atom, from fcc Pb (space group Fm-3m), α-rhombohedral B (space group R-3m) and O₂ molecules.", "Magnetism: no moments survive from a start with parallel spins.", "Band gap (optB88-vdW): 4.28 eV, indirect, from the zone-boundary point k = (0, 0.5, 0) to Γ. The least direct gap is 4.94 eV, at Γ. Spin–orbit coupling, which is left out, may narrow this gap. In our tests on 186 insulators with lead, pooled over methods from PBE and r²SCAN to hybrids and G₀W₀, it took 0.3 eV off the gap in the median, and up to 1.4. Here k is in the reciprocal axes of the conventional cell."]}, "run_times": {"this_calculation": ["VASP, optB88-vdW single point, 2 runs (24 atoms): 77 s (24 k-points, spin-polarised, light settings) and 84 s (100 k-points) on 32 vCPUs (AMD EPYC).", "The learned potential PET-OMat, finite-difference Hessian to precondition DFT's relaxation (24 atoms): 10 s on 4 vCPUs (Intel Xeon).", "VASP, optB88-vdW relaxation (24 atoms, 24 k-points, 3 steps): 2.1 min on 32 vCPUs (Intel Xeon).", "VASP, optB88-vdW single point with band energies (24 atoms, 48 k-points, bands at 95 k-points): 2.0 min on 32 vCPUs (AMD EPYC).", "Together these used 3.6 vCPU-hours."]}}